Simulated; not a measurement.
{"reaction": "[Co(NH₂OH)(H₂O)₅]²⁺ + NH₂OH ⇌ [Co(NH₂OH)₂(H₂O)₄]²⁺ + H₂O", "what": "Binding of NH₂OH, to give Co(II) with 2 × hydroxylamine, at a net charge of +2", "ligand": {"name": "hydroxylamine", "as_a_neutral_molecule": "NH₂OH", "SMILES_without_its_movable_protons,_and_with_its_donors_numbered": "[NH2:1][O-:2]"}, "about": "An equilibrium in water at 25 °C and infinite dilution, of the sort that decides what wet etches, cleans and polishes dissolve and keep in solution. A complex here has one central atom, and is given in its lowest form found, with whatever number of bound waters that has. Ions and ligands are crossed to fill series, so many of these species would really precipitate, polymerise or react further, or form too slowly to be seen, and none of that is considered.", "series": ["Binding of NH₂OH, to give M(II) with 2 × hydroxylamine, at a net charge of +2", "Binding of L, with a charge of 0, to give Co(II) with 2 × L, at a net charge of +2", "Binding of NH₂OH, to give Co(II) with n × hydroxylamine, at a net charge of +2"], "method": {"solvent": "There are two models of the water, both inside a continuum. The fuller one gives each solute 12 explicit outer waters, beyond any that are bound to its centre. The other has no outer waters. The continuum has no hydrogen bonds, and hydrates small or highly charged ions too weakly, so without outer waters a reaction that neutralises charge is often too favourable by many powers of ten.", "structures": "The learned potential OrbMol-v2, with a cheap continuum and corrections from DFT, searched the number of bound waters, the donors, the protons' places, the shape and the conformation. The lowest forms were then relaxed in B3LYP-D4 by PySCF, in C-PCM water with SMD's radii, with def2-SVP on H to F, def2-TZVP on heavier atoms (less the main groups' f functions), and diffuse functions on N, chalcogens and halogens. They were ranked by their free energy in ωB97M-V, the main method, less 8 kJ/mol for each bound water, which is our estimate of its gain from outer waters. The lowest was given outer waters, as were any close second and any likely form with one or two more bound waters, which may last only among outer ones. The lowest of those was then taken, by that method and the potential's vibrations, or by DFT's own where those were in doubt. It's used in every method. The model with no outer waters uses the form from which that cluster was begun, which needn't be its own lowest. Except under its clusters, a species is described below as it is with no outer waters.", "outer_waters": "The learned potential searched about 250 arrangements of the outer waters on that form, and B3LYP-D4 relaxed the whole of the likeliest cluster in which the solute keeps its protons and ligands. Its vibrations are from one-sided differences of DFT's forces, less the potential's estimate of their anharmonic error. A solute X has the chemical potential of X(H₂O)₁₂, less that of (H₂O)₁₂ at a twelfth of the liquid's concentration. One minimum so stands for the liquid's many arrangements. Bound waters may come off as it relaxes, which leaves more than 12 outer ones, and those further ones are subtracted at water's own chemical potential. The solute's conformation isn't searched again among the waters, so it may keep an inner hydrogen bond that they would really open. A free ligand, or an ion with only water's ligands, usually has the mean of two or three independent searches. Any CCSD(T) value with outer waters is ωB97M-V's, plus what CCSD(T) changes in the reaction without them, in which each proton is for this counted as H₃O⁺ less H₂O. There is none if a species has another form among the waters.", "free_energies": "All methods share the terms for nuclear motion: a rigid rotor with B3LYP-D4's unscaled harmonic vibrations, from differences of its forces, with Grimme's free-rotor entropy for modes under about 100 cm⁻¹. Small imaginary wavenumbers, which waters' nearly free turns often give, count as real. The terms include the spin's multiplicity and the symmetry number, which for a complex and its clusters is that of its donors on the nearest ideal polyhedron, halved if it's chiral and its ligand isn't. A linear complex has the whole molecule's, if that is larger. Other forms, conformers and orbital degeneracy aren't counted. Solutes are at 1 mol/L, and water is the pure liquid.", "energies": "Final energies are single points by PySCF, in the def2-TZVPD basis with density fitting, in SMD's continuum of water at 25 °C, with SMD18's radii for Br and I and at least 2 Å for each metal. Elements past Kr have def2's scalar-relativistic core potentials, and there is no other relativity, no spin–orbit coupling and no counterpoise correction. The second continuum is C-PCM, with 1.2 times the van der Waals radii (1.32 Å for H, and at least 2.4 Å for metals) and no surface tensions. The values in a vacuum are on the same structures. There most ions with two or more negative charges don't bind their last electrons, which only the basis holds in. Open shells are unrestricted. Several fillings of the centre's open shell were tried where its levels lie close.", "water": "With outer waters, a water molecule's chemical potential is the step from (H₂O)₁₂ to (H₂O)₁₃, by the means of about 16 searches of each. Without them, it's that of one molecule in the continuum, at 55.34 mol/L.", "properties": "Charges, spins and Wiberg's bond orders are of ωB97M-V's orbitals in SMD, in intrinsic atomic orbitals that are built on the free atoms' Hartree–Fock orbitals. The frontier levels are that calculation's too, where the lowest empty one is often a diffuse state, and the dipole is about the centre of mass.", "tests": "Of 464 species that were searched again with twice the starts, 13 came out over 14 kJ/mol lower with outer waters, which is 2.5 powers of ten in a constant, and 13 as much higher. The largest fall was 25 kJ/mol. Of 925 searches of outer waters on ions that had several, 1 ended over 25 kJ/mol above their middle one, or the lower of two. Such a stray is left out, but wouldn't be noticed in a complex with a ligand, which nearly always has only one. In 189 reactions with no outer waters, ωB97M-V/def2-QZVPPD was 2.9 kJ/mol from the main method on average (4.2% of their free energies' mean size). In 189 reactions with no outer waters, ωB97M-V by Psi4 was 0.9 kJ/mol from the main method on average (1.3% of their free energies' mean size).", "runs": "The runs below include those on rival forms, whose warnings needn't apply to the forms that are used."}, "results": [{"model": "with 12 outer waters", "equation": "[Co(NH₂OH)(H₂O)₅]²⁺ + NH₂OH ⇌ [Co(NH₂OH)₂(H₂O)₄]²⁺ + H₂O", "known_error": "Against 553 binding constants that were measured, or follow from measured constants, ωB97M-V's values with 12 outer waters were 2.5 powers of ten off on average (50% of their mean size), with a mean error of +1.8. The other methods' average misses were: PBE0-D3(BJ) 3.3, r²SCAN-D4 2.9, CCSD(T) 2.5 (on 131). Between like-charged cases that differ only in the ion or the ligand, the 2741 changes were off by 67% of their measured mean size, and 92% of the 1754 of a power of ten or more had the right sign. Within one oxidation state, the 2708 changes were off by 67% of their measured mean size, and 92% of the 1736 of a power of ten or more had the right sign. The check of ωB97M-V, whose marks were 2 powers of ten, 50% and 85%, was missed. For the 270 with a ligand that we class, like this one, as binding by one donor, the mean error was +0.3, with a standard deviation of 1.9. For the 78 with this case's charges, the mean error was +2.4, with a standard deviation of 1.8. For the 52 with this ion, the mean error was +2.8, with a standard deviation of 2.4. Too few have this ligand to give an error for those.", "scatter": "Independent searches of one solute's outer waters scatter by about 6 kJ/mol, which here is a standard deviation of about 1.5 in the value.", "log₁₀ K of binding": {"ωB97M-V": 3.1, "PBE0-D3(BJ)": 3.4, "r²SCAN-D4": 3.2}, "agreement": "The 3 methods agree in sign, and span 0.3, or 10% of ωB97M-V's value. They share the structures and the model of the water, whose errors aren't in that spread."}, {"model": "with no outer waters", "equation": "[Co(NH₂OH)(H₂O)₅]²⁺ + NH₂OH ⇌ [Co(NH₂OH)₂(H₂O)₄]²⁺ + H₂O", "known_error": "Against 553 binding constants that were measured, or follow from measured constants, ωB97M-V's values with no outer waters were 9.3 powers of ten off on average (185% of their mean size), with a mean error of +9.3. The other methods' average misses were: PBE0-D3(BJ) 10.0, r²SCAN-D4 10.1, LC-ωPBE-D3(BJ) 10.4, CCSD(T) 9.1 (on 188). Between like-charged cases that differ only in the ion or the ligand, the 2741 changes were off by 121% of their measured mean size, and 93% of the 1754 of a power of ten or more had the right sign. Within one oxidation state, the 2708 changes were off by 120% of their measured mean size, and 93% of the 1736 of a power of ten or more had the right sign. The check of ωB97M-V, whose marks were 2 powers of ten, 50% and 85%, was missed. For the 270 with a ligand that we class, like this one, as binding by one donor, the mean error was +6.9, with a standard deviation of 5.1. For the 78 with this case's charges, the mean error was +4.3, with a standard deviation of 3.5. For the 52 with this ion, the mean error was +7.8, with a standard deviation of 5.1. Too few have this ligand to give an error for those.", "log₁₀ K of binding": {"ωB97M-V": 3.2, "PBE0-D3(BJ)": 4.2, "r²SCAN-D4": 3.9, "LC-ωPBE-D3(BJ)": 4.3}, "agreement": "The 4 methods agree in sign, and span 1.1, or 34% of ωB97M-V's value. They share the structures and the model of the water, whose errors aren't in that spread.", "in_another_continuum": {"ωB97M-V in C-PCM": 2.7}}], "free_energy's_parts_kJ_per_mol": {"ωB97M-V energy in a vacuum": -6.5, "ωB97M-V SMD solvation": -33.2, "B3LYP-D4 nuclear motion, with spin and symmetry": 21.2, "total with no outer waters": -18.5, "ωB97M-V change to the model with outer waters": 0.5, "total with 12 outer waters": -18.0}, "species": [{"species": "[Co(NH₂OH)(H₂O)₅]²⁺", "spin": "quartet", "spins_tried": ["quartet"], "ωB97M-V_⟨S²⟩": 3.755, "coordination_number": 6, "shape": "octahedral", "opposite_each_other": ["H₂O and H₂O", "H₂O and H₂O", "H₂O and O on N of NH₂OH"], "bonds_to_the_centre": [{"donor": "O on N of NH₂OH", "B3LYP-D4_lengths_Å": [2.001], "ωB97M-V_bond_orders": [0.27]}, {"donor": "H₂O", "B3LYP-D4_lengths_Å": [2.122, 2.147, 2.149, 2.16, 2.163], "ωB97M-V_bond_orders": [0.15, 0.15, 0.15, 0.14, 0.14]}], "ωB97M-V_charges_e": {"Co": 1.42, "NH₂OH": 0.13, "H₂O, on average": 0.09}, "ωB97M-V_spin_on_the_centre": 2.78, "the_ligands'_movable_protons_are_on": {"amine N": 1}, "most_positive_proton": {"on": "O", "ωB97M-V_charge_e": 0.437, "B3LYP-D4_bond_length_Å": 0.971}, "ωB97M-V_levels_eV": {"highest filled": -10.115, "lowest empty": 0.384}, "ωB97M-V_dipole_D": 4.75, "ωB97M-V_SMD_solvation_energy_kJ_per_mol": -878.4, "B3LYP-D4_zero_point_energy_kJ_per_mol": 436.9, "symmetry_number": 4, "searched": {"relaxations by the learned potential": 704, "constitutions ranked by DFT": 67, "forms that DFT began to relax": 20}, "other_forms": [{"form": "[Co(NH₂OH)(H₂O)₅]²⁺", "spin": "quartet", "shape": "octahedral", "donors": {"amine N of NH₂OH": 1, "H₂O": 5}, "the_ligands'_movable_protons_are_on": {"O on N": 1}, "free_energy_above_it_with_no_outer_waters_kJ_per_mol": {"ωB97M-V": -6.5, "PBE0-D3(BJ)": -5.1, "r²SCAN-D4": 0.8, "LC-ωPBE-D3(BJ)": -6.2}}], "forms_compared_with_outer_waters": {"about": "Each is from its own search, and as DFT left it. Their free energies are by ωB97M-V and the learned potential's vibrations, and are unsure by about 10 kJ/mol. ", "forms": [{"form": "[Co(NH₂OH)(H₂O)₅]²⁺", "spin": "quartet", "shape": "octahedral", "donors": {"O on N of NH₂OH": 1, "H₂O": 5}, "the_ligands'_movable_protons_are_on": {"amine N": 1}, "free_energy_kJ_per_mol": 0}, {"form": "[Co(NH₂OH)(H₂O)₅]²⁺", "spin": "quartet", "shape": "octahedral", "donors": {"amine N of NH₂OH": 1, "H₂O": 5}, "the_ligands'_movable_protons_are_on": {"O on N": 1}, "free_energy_kJ_per_mol": 4}]}, "its_clusters_with_outer_waters": [{"hydrogen_bonds_given_to_the_outer_waters": 11, "hydrogen_bonds_taken_from_them": 5, "ωB97M-V_charge_on_them_e": 0.42, "B3LYP-D4_bonds_to_the_centre_Å": {"O on N of NH₂OH": [2.103], "H₂O": [2.132, 2.133, 2.148, 2.152, 2.174]}, "ωB97M-V_chemical_potential_less_that_with_no_outer_waters_kJ_per_mol": -32.2}]}, {"species": "NH₂OH", "spin": "singlet", "the_ligands'_movable_protons_are_on": {"O on N": 1}, "most_positive_proton": {"on": "O", "ωB97M-V_charge_e": 0.421, "B3LYP-D4_bond_length_Å": 0.969}, "ωB97M-V_most_negative_donor's_charge_e": -0.55, "ωB97M-V_levels_eV": {"highest filled": -10.035, "lowest empty": 1.509}, "ωB97M-V_dipole_D": 0.78, "ωB97M-V_SMD_solvation_energy_kJ_per_mol": -21.9, "B3LYP-D4_zero_point_energy_kJ_per_mol": 104.1, "symmetry_number": 1, "searched": {"relaxations by the learned potential": 132, "constitutions ranked by DFT": 2, "forms that DFT began to relax": 3}, "its_clusters_with_outer_waters": [{"hydrogen_bonds_given_to_the_outer_waters": 2, "hydrogen_bonds_taken_from_them": 2, "ωB97M-V_charge_on_them_e": -0.06, "ωB97M-V_chemical_potential_less_that_with_no_outer_waters_kJ_per_mol": 6.5}, {"hydrogen_bonds_given_to_the_outer_waters": 2, "hydrogen_bonds_taken_from_them": 2, "ωB97M-V_charge_on_them_e": -0.05, "ωB97M-V_chemical_potential_less_that_with_no_outer_waters_kJ_per_mol": 9.8}, {"hydrogen_bonds_given_to_the_outer_waters": 1, "hydrogen_bonds_taken_from_them": 2, "ωB97M-V_charge_on_them_e": -0.06, "ωB97M-V_chemical_potential_less_that_with_no_outer_waters_kJ_per_mol": 15.2}]}, {"species": "[Co(NH₂OH)₂(H₂O)₄]²⁺", "spin": "quartet", "spins_tried": ["quartet"], "ωB97M-V_⟨S²⟩": 3.755, "coordination_number": 6, "shape": "octahedral", "opposite_each_other": ["H₂O and H₂O", "H₂O and O on N of NH₂OH", "H₂O and amine N of NH₂OH"], "bonds_to_the_centre": [{"donor": "O on N of NH₂OH", "B3LYP-D4_lengths_Å": [2.042], "ωB97M-V_bond_orders": [0.23]}, {"donor": "amine N of NH₂OH", "B3LYP-D4_lengths_Å": [2.155], "ωB97M-V_bond_orders": [0.21]}, {"donor": "H₂O", "B3LYP-D4_lengths_Å": [2.126, 2.143, 2.152, 2.17], "ωB97M-V_bond_orders": [0.16, 0.15, 0.14, 0.14]}], "ωB97M-V_charges_e": {"Co": 1.4, "NH₂OH, on average": 0.11, "H₂O, on average": 0.09}, "ωB97M-V_spin_on_the_centre": 2.77, "the_ligands'_movable_protons_are_on": {"O on N": 1, "amine N": 1}, "most_positive_proton": {"on": "O", "ωB97M-V_charge_e": 0.437, "B3LYP-D4_bond_length_Å": 0.971}, "ωB97M-V_levels_eV": {"highest filled": -9.852, "lowest empty": 0.424}, "ωB97M-V_dipole_D": 9.82, "ωB97M-V_SMD_solvation_energy_kJ_per_mol": -902.7, "B3LYP-D4_zero_point_energy_kJ_per_mol": 488.3, "symmetry_number": 1, "searched": {"relaxations by the learned potential": 880, "constitutions ranked by DFT": 121, "forms that DFT began to relax": 21}, "other_forms": [{"form": "[Co(NH₂OH)₂(H₂O)₃]²⁺", "spin": "quartet", "shape": "square pyramidal", "donors": {"amine N of NH₂OH": 1, "O on N of NH₂OH": 1, "H₂O": 3}, "the_ligands'_movable_protons_are_on": {"O on N": 1, "amine N": 1}, "free_energy_above_it_with_no_outer_waters_kJ_per_mol": {"ωB97M-V": 24.5, "PBE0-D3(BJ)": 22.5, "r²SCAN-D4": 24.5, "LC-ωPBE-D3(BJ)": 20.4}}, {"form": "[Co(NH₂OH)₂(H₂O)₃]²⁺", "spin": "quartet", "shape": "trigonal bipyramidal", "donors": {"O on N of NH₂OH": 2, "H₂O": 3}, "the_ligands'_movable_protons_are_on": {"amine N": 2}, "free_energy_above_it_with_no_outer_waters_kJ_per_mol": {"ωB97M-V": 26.7, "PBE0-D3(BJ)": 20.7, "r²SCAN-D4": 16.0, "LC-ωPBE-D3(BJ)": 19.1}}], "B3LYP-D4_harmonic_wavenumbers_cm⁻¹": "47 66 79 96 100 115 120 123 136 142 150 168 179 193 212 224 246 249 280 290 309 327 361 380 389 405 414 428 521 553 563 580 604 714 998 1053 1189 1196 1201 1316 1506 1524 1571 1582 1584 1590 1594 1596 1617 3298 3320 3407 3445 3452 3518 3749 3750 3752 3753 3823 3825 3827 3829", "B3LYP-D4_atoms_Å": "Co 0.000 0.000 0.000; N 1.568 -0.964 -1.122; O 1.725 -2.330 -0.757; H 2.481 -0.516 -0.994; H 1.380 -0.955 -2.130; N -1.237 -2.324 1.277; O -0.006 -1.699 1.133; H -1.765 -1.925 2.069; H -1.806 -2.205 0.418; O 0.049 1.718 -1.252; O -1.614 -0.890 -1.146; O -1.555 0.910 1.159; O 1.517 0.938 1.204; H -1.394 1.831 1.421; H 1.179 1.519 1.904; H 0.871 1.919 -1.728; H -2.389 -0.332 -1.324; H -1.374 -1.286 -1.999; H -2.441 0.910 0.761; H 1.095 -2.414 0.005; H -0.664 1.803 -1.905; H -1.115 -3.332 1.456; H 2.116 0.321 1.655", "its_clusters_with_outer_waters": [{"hydrogen_bonds_given_to_the_outer_waters": 10, "hydrogen_bonds_taken_from_them": 4, "ωB97M-V_charge_on_them_e": 0.38, "B3LYP-D4_bonds_to_the_centre_Å": {"O on N of NH₂OH": [2.091], "amine N of NH₂OH": [2.159], "H₂O": [2.108, 2.16, 2.163, 2.169]}, "ωB97M-V_chemical_potential_less_that_with_no_outer_waters_kJ_per_mol": -30.2}], "the_first_cluster's_B3LYP-D4_atoms_Å": "Co 0.000 0.000 0.000; N 1.558 -1.005 -1.107; O 1.515 -2.416 -0.920; H 2.499 -0.696 -0.846; H 1.472 -0.854 -2.117; N -1.208 -2.415 1.270; O 0.015 -1.768 1.117; H -1.769 -1.941 2.023; H -1.735 -2.358 0.381; O 0.142 1.713 -1.220; O -1.590 -0.928 -1.129; O -1.574 1.003 1.105; O 1.448 0.931 1.310; H -1.225 1.845 1.476; H 1.033 1.684 1.788; H 1.007 1.826 -1.684; H -2.385 -0.346 -1.082; H -1.354 -0.959 -2.089; H -2.313 1.220 0.482; H 0.958 -2.491 -0.098; H -0.563 1.832 -1.901; H -1.066 -3.405 1.515; H 1.755 0.277 1.982; O 2.626 1.811 -2.392; H 3.184 1.578 -1.601; H 2.978 2.647 -2.733; O -0.099 3.013 2.271; H 0.053 3.872 1.846; H -0.231 3.212 3.211; O -2.387 -0.689 3.106; H -3.352 -0.697 3.198; H -2.192 0.025 2.452; O 3.849 1.274 -0.046; H 4.211 0.398 0.233; H 3.003 1.315 0.453; O -1.867 1.807 -3.079; H -1.621 0.949 -3.501; H -1.903 2.463 -3.791; O -3.386 1.131 -0.878; H -4.370 1.179 -0.910; H -3.040 1.532 -1.705; O 4.513 -1.191 1.043; H 4.446 -1.939 0.406; H 3.727 -1.287 1.621; O -0.922 -0.673 -3.762; H 0.041 -0.525 -3.936; H -1.243 -1.249 -4.471; O 2.162 -1.315 2.652; H 2.130 -1.490 3.603; H 1.324 -1.677 2.268; O 4.137 -3.245 -0.803; H 4.228 -4.128 -0.414; H 3.166 -3.083 -0.848; O 1.704 -0.072 -4.148; H 2.136 0.607 -3.575; H 2.404 -0.686 -4.413; O -6.135 1.251 -0.963; H -6.518 1.809 -0.267; H -6.555 0.385 -0.839"}], "run_times": ["a search by a learned potential (OrbMol-v2, with a cheap continuum), with single points by B3LYP-D4 in C-PCM water in PySCF, 4 runs (3 to 24 atoms): 18 to 907 s each on 8 vCPUs (AMD EPYC).", "relaxation of the likeliest forms by B3LYP-D4 in C-PCM water, in PySCF, 6 runs (20 to 24 atoms): 222 to 2,049 s each on 8 vCPUs (AMD EPYC, Intel Xeon).", "a search by a learned potential (OrbMol-v2, with a cheap continuum), with single points and forces by B3LYP-D4 in C-PCM water in PySCF, 2 runs (24 atoms): 544 to 560 s each on 8 vCPUs (AMD EPYC).", "relaxation of the likeliest forms by B3LYP-D4 in C-PCM water, in PySCF, 2 runs (3 to 5 atoms): 17 to 33 s each on 4 vCPUs (AMD EPYC).", "vibrations by B3LYP-D4 in C-PCM water, in PySCF, 2 runs (3 to 5 atoms): 5 to 11 s each on 4 vCPUs (AMD EPYC).", "def2-TZVPD single points in PySCF, in four functionals in SMD water, and in ωB97M-V also in C-PCM and a vacuum, 11 runs (3 to 23 atoms): 11 to 935 s each on 4 vCPUs (AMD EPYC, Intel Xeon).", "vibrations by B3LYP-D4 in C-PCM water, in PySCF, 5 runs (20 to 23 atoms): 361 to 772 s each on 16 vCPUs (AMD EPYC, Intel Xeon).", "a search of outer waters by a learned potential (OrbMol-v2, with a cheap continuum), 6 runs (41 to 59 atoms): 557 to 1,304 s each on 32 vCPUs (AMD EPYC, Intel Xeon).", "relaxation with outer waters by B3LYP-D4 in C-PCM water, in PySCF, 5 runs (41 to 57 atoms): 406 to 1,302 s each on 16 vCPUs (AMD EPYC).", "def2-TZVPD single points in PySCF, in three functionals in SMD water, 3 runs (57 to 59 atoms): 1,051 to 1,202 s each on 32 vCPUs (AMD EPYC).", "vibrations with outer waters by B3LYP-D4 in C-PCM water, in PySCF, 11 runs (41 to 59 atoms): 809 to 2,793 s each on 32 vCPUs (AMD EPYC, Intel Xeon).", "def2-TZVPD single points in PySCF, in three functionals in SMD water, 3 runs (41 atoms): 702 to 901 s each on 8 vCPUs (AMD EPYC, Intel Xeon).", "a search by a learned potential (OrbMol-v2, with a cheap continuum), with single points by B3LYP-D4 in C-PCM water in PySCF, 2 runs (26 atoms): 489 to 832 s each on 16 vCPUs (AMD EPYC).", "relaxation of the likeliest forms by B3LYP-D4 in C-PCM water, in PySCF (26 atoms): 1,648 s on 16 vCPUs (Intel Xeon).", "a search by a learned potential (OrbMol-v2, with a cheap continuum), with single points and forces by B3LYP-D4 in C-PCM water in PySCF, 2 runs (26 atoms): 692 to 809 s each on 16 vCPUs (AMD EPYC).", "relaxation with outer waters by B3LYP-D4 in C-PCM water, in PySCF (59 atoms): 1,263 s on 32 vCPUs (Intel Xeon)."]}